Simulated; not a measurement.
{"formula": "Cs3HoNb2O8", "space_group": "P-3m1", "property": "relaxed structure and formation energy", "method": {"name": "r²SCAN", "program": "our DFT code", "known_error": "On compounds of trivalent lanthanides with 4f in the core in our tests, it missed measured volumes by 1.5% and five formation enthalpies by 0.1 eV per atom on average. Its competing phases and elements may have used any of our builds. Put on one zero, their energies agreed within 0.13 meV per atom in nine of ten, but about one magnetic run in fifty ended in another state."}, "notes": ["A learned potential took the relaxation's first steps, and DFT finished it. No distortion of lower symmetry was looked for, except any that an order of spins or orbitals brings, so the crystal may be unstable against one.", "The hull is built from a list of measured and predicted phases of these elements, in the same method. Most of those were relaxed by a learned potential and then loosely by DFT, which in a few left the potential's cell as it was.", "A label such as Cs1 counts that element's sites, in the structure's order.", "The formation energy is relative to bcc Cs, hcp Ho (taken without spin, though weak 5d moments would lower that metal by about 20 meV per atom in r²SCAN with 4f frozen), bcc Nb and O₂ molecules.", "Our list of phases has no other structure of this formula, so none was compared.", "Ho is calculated as trivalent, with its 4f electrons held in the core, so their moment and levels are left out. Its PAW file is pslibrary's, regenerated with an added f projector that was set by agreement with VASP.", "Holding 4f in the core leaves false steps in formation energy from one lanthanide to the next. In our tests against measurement, and relative to La₂O₃, the sesquioxides in plain r²SCAN are bound too weakly by 0.4 eV for each Pr, 0.25 for Nd and 0.1 for Sm, and too strongly by up to 0.1 for Tb to Er and 0.2 for Tm. Gd's and Lu's, with 4f in the valence, are 0.15 and 0.2 too weak on that scale. The steps are smaller in alloys. The energy above the hull mostly cancels these steps. A frozen 4f shell overstates the lanthanides' contraction. In our r²SCAN tests against measured cells, insulators' volumes were typically 2% too large with Pr or Nd and 1 to 2% too small with Dy to Tm, against 0.5% too large with Y, La or Lu.", "The gap in r²SCAN is usually too narrow, but the 4f levels that are left out, above all Pr's and Tb's, can really lie inside a wide gap, and make the real one narrower still."], "structure": {"cell": {"a": 6.285, "c": 8.364}, "sites": [["Cs", "1a", 0, 0, 0], ["Cs", "2d", "1/3", "2/3", 0.2816], ["Ho", "1b", 0, 0, 0.5], ["Nb", "2d", "1/3", "2/3", 0.7264], ["O", "2d", "1/3", "2/3", 0.9409], ["O", "6i", 0.1701, 0.8299, 0.6553]], "relaxed_in": "r²SCAN", "before_relaxation": {"source": "a calculated one from the Alexandria database", "space_group": "P-3m1", "cell": {"a": 6.364, "c": 8.495}, "sites": [["Cs", "1a", 0, 0, 0], ["Cs", "2d", "1/3", "2/3", 0.2784], ["Ho", "1b", 0, 0, 0.5], ["Nb", "2d", "1/3", "2/3", 0.7248], ["O", "2d", "1/3", "2/3", 0.9397], ["O", "6i", 0.1695, 0.8305, 0.6544]]}}, "values": {"formation_energy_eV_per_atom": -2.85, "energy_above_hull_meV_per_atom": 4, "band_gap_eV": 4.97, "gap_is_direct": false, "least_direct_gap_eV": 5.09, "density_g_per_cm3": 5.09, "volume_Å3_per_atom": 20.44, "magnetic_order_without_4f_moments": "none", "dimensions_of_bonding": 3, "is_polar": false, "nearest_neighbours_Å": {"Nb–O": 1.79, "Ho–O": 2.26, "Cs–O": 2.85}, "neighbours": {"Cs1": "12 O (6 at 3.43 and 6 at 3.66 Å)", "Cs2": "7 O (1 at 2.85 and 6 at 3.19 Å) [3 more O at 3.60 Å]", "Ho": "6 O at 2.26 Å [HoO₆ octahedron]", "Nb": "4 O (1 at 1.79 and 3 at 1.87 Å) [NbO₄ tetrahedron]", "O1": "1 Nb at 1.79 Å and 4 Cs (1 at 2.85 and 3 at 3.66 Å)", "O2": "1 Nb at 1.87 Å, 1 Ho at 2.26 Å and 3 Cs (2 at 3.19 and 1 at 3.43 Å)"}, "shortest_distances_of_other_pairs_Å": {"Cs–Nb": 3.63}, "lowest_mixture_of_other_formulas": [{"formula": "Cs3NbO4", "space_group": "Pnma", "share_of_atoms": 0.571, "formation_energy_eV_per_atom": -2.375, "structure_is_from": "Alexandria"}, {"formula": "HoNbO4", "space_group": "C2/c", "share_of_atoms": 0.429, "formation_energy_eV_per_atom": -3.494, "structure_is_from": "the Materials Project"}], "energy_above_that_mixture_meV_per_atom": 4}, "notes_on_the_results": {"notes": ["Through its 6 O, Ho shares corners with 6 Nb. Through its 4 O, Nb shares corners with 3 Ho. That count leaves out Cs.", "The relaxed crystal is itself among the listed phases, one from Alexandria.", "No moments survive from a start with parallel spins.", "The band gap is indirect, from M to Γ. The least direct gap lies at a point near k = (0.03, 0.03, 0.1). Here k is in the reciprocal axes of the conventional cell."]}, "run_times": {"relaxation_and_ground_state": ["The learned potential PET-OMat, first guess at the structure, which DFT may not use (14 atoms): 7 s on 4 vCPUs (Intel Xeon).", "Our DFT code, r²SCAN single point, 2 runs (14 atoms): 11 s (36 k-points, spin-polarised) and 15 s (144 k-points) on 4 vCPUs (Intel Xeon).", "Our DFT code, r²SCAN relaxation (14 atoms, 36 k-points, 6 steps): 18 s on 4 vCPUs (Intel Xeon).", "Our DFT code, r²SCAN single point with band energies, 3 runs (14 atoms, 36 k-points): from 10 s (bands at 6 k-points) to 17 s (bands at 46 k-points) on 4 vCPUs (Intel Xeon), summing to 40 s.", "Together these used 6.1 vCPU-minutes."]}}